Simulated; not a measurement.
{"property": "how strain changes a point defect's energies", "host": "L1₂ Al3Sc", "formula": "Al3Sc", "defect": "Au on a site of Sc", "symbol": "Au_Sc", "method": "Plane-wave PAW DFT, in a supercell of 108 sites with 6×6×6 k-points, Methfessel–Paxton smearing of 0.2 eV and the defect's own symmetry, at 0 K and without vibrations, dispersion or spin–orbit coupling. It started on that site and was rattled and relaxed, and no other site was searched. PBEsol relaxed the atoms to 0.005 eV/Å without strain, and to 0.01 at each strain of the series. r²SCAN and RPBE each moved the atoms again, without strain. Each method has its own lattice and elastic constants, and its cutoff's middle is 390 eV in PBEsol, 450 eV in r²SCAN and 390 eV in RPBE. Each relaxed cell was searched for lower electronic states of that symmetry. A strained one starts from the unstrained structure and magnetic order, so another form may come lower under strain. Dipoles come from the stress less the perfect supercell's, averaged over the defect's own symmetry.", "known_error": "On about 4×4×4 k-points the main method (PBEsol, or RPBE in Fe, Co and Ni) missed 63 measured volumes of solutes and vacancies in elemental metals by just over 25% of their mean size on average, with every clear sign right, which narrowly fails a mark that was set beforehand. It was worst in iron and for both vacancies that were checked, whose contractions came out about twice the measured ones. No compound was checked. The series' departures from straight lines depend on the k-mesh, and are unsure.", "definitions": "Strain and stress are positive in tension. The conventional cell's a lies along x and its b in the plane of x and y, and tensors are listed as xx, yy, zz, yz, xz and xy. The elastic dipole is minus the formation energy's slope in the strain, with the atoms' chemical potentials fixed. The relaxation volume is that energy's slope in the pressure, where 1 Å³ is 6.24 meV/GPa. It's the crystal's change of volume at a fixed number of sites. An atom's listed neighbours are only its nearest, and may leave out bonds that are over about a tenth longer. Under biaxial strain the crystal is a film on the named plane with a free face, and under uniaxial stress a bar along the named direction with free sides, both by linear elasticity. Slopes are for the printed orientation under each equivalent plane or direction. The series takes at each sign the one that lowers the energy most, as if the defect could turn.", "notes": [], "host_crystal": {"space_group": "Pm-3m", "a_b_c_Å": {"PBEsol": [4.071, 4.071, 4.071], "r²SCAN": [4.086, 4.086, 4.086], "RPBE": [4.138, 4.138, 4.138]}, "volume_per_atom_Å3": {"PBEsol": 16.87, "r²SCAN": 17.06, "RPBE": 17.71}, "bulk_modulus_GPa": {"PBEsol": 92, "r²SCAN": 94, "RPBE": 83}, "elastic_constants_in_PBEsol_GPa": {"C11": 192, "C12": 42, "C44": 78}}, "structure_in_PBEsol": {"point_group_within_0.04_Å": "4mm", "in_words": "One Au has 4 Al at 2.60 Å and 4 Al at 2.88 Å, and lies 0.55 Å from a site of Sc, which in the perfect crystal has 12 neighbours at a mean 2.88 Å.", "nearest_atoms_Å": ["Au 0.00 0.00 0.00", "Al 0.00 1.52 2.10", "Al 2.10 1.52 0.00", "Al 0.00 1.52 -2.10", "Al -2.10 1.52 0.00", "Al 2.00 -0.56 2.00", "Al 2.00 -0.56 -2.00", "Al -2.00 -0.56 2.00", "Al -2.00 -0.56 -2.00"]}, "Bader_charges_and_volumes_in_PBEsol": "Au -2.18 e and 27.7 Å³; the perfect host's Al -0.36 e and 18.4 Å³; the perfect host's Sc +1.09 e and 12.2 Å³", "elastic_dipole_eV": {"PBEsol": [1.4, 2.9, 1.4, 0.0, 0.0, 0.0], "r²SCAN": [1.2, 3.0, 1.2, 0.0, 0.0, 0.0], "RPBE": [1.6, 3.1, 1.6, 0.0, 0.0, 0.0]}, "relaxation_volume_Å3": {"PBEsol": 3.4, "r²SCAN": 3.1, "RPBE": 4.1}, "slopes_of_the_formation_energy": {"meV_per_%_of_biaxial_strain": {"(0 0 1), (1 0 0)": {"PBEsol": -37, "r²SCAN": -37, "RPBE": -41}, "(0 1 0)": {"PBEsol": -16, "r²SCAN": -11, "RPBE": -19}}, "meV_per_%_of_strain_under_uniaxial_stress": {"[1 0 0], [0 0 1]": {"PBEsol": -7, "r²SCAN": -5, "RPBE": -8}, "[0 1 0]": {"PBEsol": -24, "r²SCAN": -26, "RPBE": -26}}}, "agreement_of_the_methods": "Each of the defect's volumes and slopes has 3 methods. Of the 4 that aren't close to zero, they agree on every sign, and their range is a median 17% of the largest size.", "series_in_PBEsol": {"hydrostatic_pressure": {"volume_change_%": [-1.5, 0.0, 1.5], "pressure_GPa": [1.42, 0.0, -1.33], "defect": {"change_in_formation_energy_meV": [27, 0, -30], "mean_distance_from_Au_to_its_8_nearest_Al_Å": [2.733, 2.737, 2.742]}}, "biaxial_strain_on_(0 0 1)_unless_another_is_named": {"strain_%": [-2.0, -1.0, 0.0, 1.0, 2.0], "stress_GPa": [-4.75, -2.26, 0.0, 2.05, 3.88], "volume_change_per_unit_strain": 1.56, "defect": {"plane": ["(0 1 0)", "(0 1 0)", null, "(0 0 1)", "(0 0 1)"], "change_in_formation_energy_meV": [6, 10, 0, -46, -106], "mean_distance_from_Au_to_its_8_nearest_Al_Å": [2.7, 2.718, 2.737, 2.736, 2.737]}}, "uniaxial_stress_along_[1 0 0]_unless_another_is_named": {"strain_%": [-1.0, 0.0, 1.0], "stress_GPa": [-1.79, 0.0, 1.74], "volume_change_per_unit_strain": 0.64, "defect": {"direction": ["[1 0 0]", null, "[0 1 0]"], "change_in_formation_energy_meV": [2, 0, -29], "mean_distance_from_Au_to_its_8_nearest_Al_Å": [2.729, 2.737, 2.728]}}}, "run_times": ["PBEsol relaxation, in the DFT code (108 atoms): 25 s on 32 vCPUs (AMD EPYC).", "PBEsol relaxation and search for lower states of the perfect supercell, in the DFT code (108 atoms): 32 s on 32 vCPUs (AMD EPYC).", "PBEsol relaxation and search for lower states, in the DFT code (108 atoms): 139 s on 32 vCPUs (AMD EPYC).", "PBEsol relaxations and searches for lower states under strain of the perfect supercell, in the DFT code, 5 runs (108 atoms): 64 to 226 s each on 32 vCPUs (AMD EPYC).", "PBEsol relaxations and searches for lower states under strain, in the DFT code, 3 runs (108 atoms): 385 to 843 s each on 32 vCPUs (Intel Xeon).", "r²SCAN relaxation and search for lower states of the perfect supercell, in the DFT code (108 atoms): 53 s on 32 vCPUs (AMD EPYC).", "r²SCAN relaxation and search for lower states, in the DFT code (108 atoms): 573 s on 32 vCPUs (AMD EPYC 9755).", "RPBE relaxation and search for lower states of the perfect supercell, in the DFT code (108 atoms): 46 s on 32 vCPUs (AMD EPYC).", "RPBE relaxation and search for lower states, in the DFT code (108 atoms): 333 s on 32 vCPUs (Intel Xeon)."]}